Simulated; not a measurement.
{"fragment": "SiHF", "formula": "SiHF", "face": "tetragonal MoSi₂(112)", "about": "Part of a network of reactions for the thermal atomic layer deposition of MoSi2 on itself. The slab was cut from the crystal at rev-vdW-DF2's lattice (a = 3.215, c = 7.867 Å), and is 8.3 Å thick, with its lowest 57% of atoms held and Si outermost. In rev-vdW-DF2 it had the lowest surface energy of 19 endings of 9 low-index faces that aren't polar, each in its smallest cell, at chemical potentials midway between those of the film's equilibria with its two neighbouring solids. In rev-vdW-DF2's tests of this slab with Cl, CO and an adatom, a finer k-mesh than the energies' moved an energy of adsorption by up to 0.02 eV (1.8%), a wider cell (where the site was the same) by 0.03 eV (2.3%), and more held layers by 0.09 eV (7.4%), where the percentages are of those energies' mean size. Its outer atoms shift off their symmetric places, in patterns that lie within 0.02 eV a cell of one another. The film is taken to be this form of the crystal, though it may grow in another, or be amorphous.", "method": "Plane-wave PAW DFT. rev-vdW-DF2 made the structures and vibrations, from starts that learned potentials proposed, and r²SCAN+rVV10, optB88-vdW and RPBE are single points on those structures. optB88-vdW is close kin to rev-vdW-DF2, so their agreement shows little, and RPBE has no dispersion, so it binds large fragments too weakly. A star marks what is adsorbed. Each fragment is alone in its cell on a clean face, where a film that grows is crowded and rough. Energies are electronic, with no zero-point energy unless they say so. The slab is Mo24Si60, with its lowest 48 atoms held, in a cell of 1.24 nm² by 25 Å, with a dipole correction. Its k-mesh is 2×2 shifted for structures and 3×3 for energies, which are extrapolated from a Gaussian smearing of 0.2 eV. Each energy had a search for lower electronic states. rev-vdW-DF2's also tested for a magnet, and the other methods have spin only where it found one. Free molecules and solids were relaxed in rev-vdW-DF2 too, in cells and meshes of their own, and each method has one cutoff for them and the slab. Atoms count as bonded within 1.22 times the sum of their covalent radii plus 0.1 Å, and hollows of different stacking aren't told apart. Wavenumbers are with the slab held still, so by the reduced mass the stretch of a bond to one of its atoms is too low, by up to about half where that atom is much the lighter.", "search": "The learned potential PET-MAD relaxed 40 starts, which were made by docking it at random sites. It then tried 16 changes to the lowest. Another learned potential relaxed 48 more starts. DFT relaxed 5 of the proposed structures.", "known_errors": ["Against 9 binding energies of H, O and small molecules on Ru, Rh and Ir, derived from measurements, the mean absolute error was 0.33 eV (29% of the mean size) in rev-vdW-DF2, 0.49 (43%) in r²SCAN+rVV10, 0.33 (29%) in optB88-vdW and 0.29 (25%) in RPBE. In rev-vdW-DF2, all of them were too strong. RPBE's error is mostly that of NH₃ and two alkanes, which it binds too weakly or not at all. In rev-vdW-DF2, 7 differences between them of over 0.2 eV (0.61 on average) were 25% off, and 100% had the right sign. So rev-vdW-DF2 missed our pass mark (0.2 eV and 25%, with differences under 50% off and 85% right in sign). Trends between faces are barely tested. No measured case had a halogen, a precursor or a large ligand, or was on Mo or a compound.", "A random 75 early fragments were searched again, about three times as hard and from another seed. In rev-vdW-DF2 that found a state over 0.1 eV lower (3% of a mean formation energy) in 6 of them, by at most 0.8 eV. The larger ones among them had had about 50 to 65 starts on PET-MAD, where later ones have 112."], "first_starts_that_became_something_else_on_PET-MAD": {"SiH* + F*": 5, "F* + H* + Si*": 1}, "formation_energy_eV": {"reaction": "HF(g) + SiH4(g) → SiHF* + 2 H2(g)", "rev-vdW-DF2": -1.69, "r²SCAN+rVV10": -1.83, "optB88-vdW": -1.68, "RPBE": -1.17, "range": "0.66 eV, 41% of their mean size (0.15 eV without RPBE)", "signs": "agree"}, "in_rev-vdW-DF2": {"bonded": "Si to 1 Mo and 1 Si", "bonds_to_the_slab_Å": {"Si2–Si(s)": [2.29], "Si2–Mo(s)": [2.55]}, "own_bonds_Å": {"F1–Si2": 1.63, "Si2–H3": 1.5}, "bader_charge_e": 0.05, "bader_charges_e": {"F1": -0.87, "Si2": 1.56, "H3": -0.64}, "work_function_eV": {"clean": 4.58, "with_it": 4.8}, "d_band_centre_of_the_bonded_atoms_when_clean_eV": -0.28, "largest_move_of_a_slab_atom_Å": 0.26, "wavenumbers_cm-1": "44 109 174 247 329 546 784 802 2119", "poses_and_their_eV_above_it_on_the_structures_mesh": [["Si to 1 Mo and 1 Si", 0.0], ["Si to 1 Mo and 1 Si", 0.02], ["Si to 2 Si", 0.03]], "structure_Å": "F1 0.00 0.00 2.48; Si2 -1.12 0.17 1.32; H3 -2.23 0.94 1.96; Mo(s) -0.39 0.30 -1.12; Si(s) -1.83 -1.66 0.15"}, "run_times": ["a search for a fragment's poses with the learned potential PET-MAD (87 atoms): 109 s on 16 vCPUs (AMD EPYC).", "relaxations with a learned potential, and not DFT (87 atoms): 7 s on one shared H100.", "rev-vdW-DF2 relaxation of a slab, 6 runs (84 to 87 atoms): 23 to 88 s each on 16 vCPUs (AMD EPYC).", "rev-vdW-DF2 single point on a slab, with a search for lower electronic states, 3 runs (84 to 87 atoms): 16 to 186 s each on 16 vCPUs (AMD EPYC).", "r²SCAN+rVV10 single point on a slab, with a search for lower electronic states, 2 runs (84 to 87 atoms): 92 to 96 s each on 16 vCPUs (AMD EPYC).", "optB88-vdW single point on a slab, with a search for lower electronic states, 2 runs (84 to 87 atoms): 29 s each on 16 vCPUs (AMD EPYC).", "RPBE single point on a slab, with a search for lower electronic states, 2 runs (84 to 87 atoms): 23 to 41 s each on 16 vCPUs (AMD EPYC).", "rev-vdW-DF2 force constants of an adsorbate by finite differences in the DFT code (87 atoms): 154 s on 16 vCPUs (AMD EPYC)."]}